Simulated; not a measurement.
{"material": "NiAl(110) on WB(110) (α-MoB structure)", "family": "metal films on borides", "design": {"metal": "NiAl(110)", "substrate": "WB(110)"}, "interface": "NiAl(110) on WB(110) (α-MoB structure)", "metal_structure": "caesium chloride", "model": "A clean film on a clean face, at 0 K. It is strained to a common cell with at least six of its atoms to a layer, and never to a smaller one or a multiple of that, even where the two lattices match, so it usually meets the face at many different sites. The work of adhesion is the work to part them, or twice the metal's surface energy if that is less. The contact angle follows from it by the Young–Dupré equation.", "method": "r²SCAN+rVV10 with PAW at 450 eV, in the DFT code. The learned potential PET-MAD searched for the face's reconstruction and the film's placing, and DFT relaxed the lowest that it found, with the ceramic's lower half held and the film's outer layers rigid. There is no dipole correction. Each material's crystal and surface energy, and an insulator's band edges, were calculated once beforehand, and aren't among this design's timed runs.", "check_against_measurements": {"summary": "The work of adhesion was compared with published wetting, mostly read at second hand (Samsonov 1973, Passerone 2006 and 2007, and others). Nearly all is of liquid drops, whose works were divided by 0.78, the median ratio of the liquids' measured tensions to the calculated surface energies. On 18 pairs, changes were 1.21 J/m² off, against 1.36 for predicting none. All 18 were calculated to wet fully, though 13 were measured at over 90°, perhaps on oxidised faces. Each value is then twice the metal's surface energy, whatever the substrate. With one disputed pair, Cu on TiB₂, the method is no better than predicting no change. The height is unchecked. Those pairs are all on TiB₂, ZrB₂ and HfB₂, so the other borides are unchecked, as are films of Sb, Bi and compounds.", "properties": {"work of adhesion": {"bar": "missed, with an error in a change of 1.21 J/m² where at most 0.45 was allowed, and 55% of signs right where 80% were needed", "least_change_taken_as_resolved": "1.3 J/m²"}}}, "known_limit": "The work to part is the strained film's, while the metal's surface energy is the unstrained one. The contact angle, the cap on the work of adhesion and any interface energy therefore mix the two, and may be biased where the strain changes the film's area by over 5%, as it does in this cell. The size of that bias wasn't calculated.", "warnings": ["The film is perfectly ordered, and none of its elements is let gather at a face. Its contact angle is only formal."], "caution": "Some of these results are doubtful; see the notes after them.", "work_of_adhesion_J_per_m2": 3.29, "work_to_part_J_per_m2": 3.29, "work_to_part_before_sides_relax_J_per_m2": 4.98, "work_to_part_by_PET_MAD_J_per_m2": 2.78, "contact_angle_degrees": 50, "metal_surface_energy_J_per_m2": 2.0, "ceramic_surface_energy_mean_of_both_faces_J_per_m2": 2.87, "first_layer_above_highest_ceramic_atom_angstrom": 1.53, "first_layer_to_nearest_ceramic_atom": {"Al–W": {"least_angstrom": 2.53, "mean_angstrom": 2.72}, "Al–B": {"least_angstrom": 2.31, "mean_angstrom": 2.56}, "Ni–W": {"least_angstrom": 2.45, "mean_angstrom": 2.65}, "Ni–B": {"least_angstrom": 2.0, "mean_angstrom": 2.1}}, "in_the_top_angstrom_of_a_cell_of_the_bare_face": "4 B and 2 W", "area_angstrom2": 111.8, "film_principal_strains": [0.065, 0.0101], "angle_as_laid_between_film_shortest_in_plane_bond_and_face_shortest_repeat_degrees": 20.9, "k_mesh": [3, 2, 1], "crystals": ["WB is indexed in I41/amd, with a = 3.124 Å, c = 16.869 Å, as DFT relaxed it. It started from the Crystallography Open Database's entry 9008954, which PET-MAD relaxed first.", "NiAl is indexed in Pm-3m, with a = 2.857 Å, as DFT relaxed it. It started from the Crystallography Open Database's entry 9008802, which PET-MAD relaxed first."], "structure_relaxed_by_PET_MAD": {"cell_angstrom": [[-7.6, -4.273, 0.0], [3.357, -12.82, 0.0], [0.0, 0.0, 26.628]], "elements": ["W", "W", "W", "W", "W", "W", "B", "B", "B", "B", "B", "B", "W", "W", "W", "W", "W", "W", "B", "B", "B", "B", "B", "B", "W", "W", "W", "W", "W", "W", "B", "B", "B", "B", "B", "B", "W", "W", "W", "W", "W", "W", "B", "B", "B", "B", "B", "B", "W", "W", "W", "W", "W", "W", "B", "B", "B", "B", "B", "B", "W", "W", "W", "W", "W", "W", "B", "B", "B", "B", "B", "B", "W", "W", "W", "W", "W", "W", "B", "B", "B", "B", "B", "B", "W", "W", "W", "W", "W", "W", "B", "B", "B", "B", "B", "B", "Al", "Al", "Al", "Al", "Al", "Al", "Al", "Al", "Al", "Ni", "Ni", "Ni", "Ni", "Ni", "Ni", "Ni", "Ni", "Ni", "Al", "Al", "Al", "Al", "Al", "Al", "Al", "Al", "Al", "Ni", "Ni", "Ni", "Ni", "Ni", "Ni", "Ni", "Ni", "Ni", "Al", "Al", "Al", "Al", "Al", "Al", "Al", "Al", "Al", "Ni", "Ni", "Ni", "Ni", "Ni", "Ni", "Ni", "Ni", "Ni", "Al", "Al", "Al", "Al", "Al", "Al", "Al", "Al", "Al", "Ni", "Ni", "Ni", "Ni", "Ni", "Ni", "Ni", "Ni", "Ni"], "positions_angstrom": [[-5.935, -7.26, 5.686], [-3.696, -15.806, 5.686], [-4.816, -11.533, 5.686], [0.576, -5.558, 5.686], [-0.543, -1.284, 5.686], [1.695, -9.831, 5.686], [0.489, -7.843, 5.5], [-0.63, -3.57, 5.5], [1.608, -12.117, 5.5], [-5.848, -4.975, 5.501], [-3.61, -13.522, 5.501], [-4.729, -9.248, 5.501], [-3.293, -7.702, 6.635], [-4.412, -3.428, 6.635], [-2.174, -11.975, 6.635], [-2.068, -5.117, 6.636], [0.171, -13.663, 6.636], [-0.948, -9.39, 6.636], [-1.029, -7.15, 6.113], [-2.148, -2.877, 6.113], [0.09, -11.424, 6.113], [-4.326, -5.667, 6.105], [-2.088, -14.214, 6.105], [-3.207, -9.94, 6.105], [-6.496, -5.141, 7.755], [-4.258, -13.688, 7.755], [-5.376, -9.415, 7.755], [1.133, -7.679, 7.755], [0.014, -3.406, 7.755], [2.252, -11.952, 7.755], [-0.125, -5.741, 7.761], [-1.244, -1.468, 7.761], [0.994, -10.014, 7.761], [-5.237, -7.08, 7.761], [-2.999, -15.626, 7.761], [-4.118, -11.353, 7.761], [-3.826, -5.568, 8.805], [-1.588, -14.115, 8.805], [-2.707, -9.842, 8.805], [-1.536, -7.252, 8.805], [-2.655, -2.978, 8.805], [-0.417, -11.525, 8.805], [-1.43, -4.941, 8.805], [0.808, -13.488, 8.805], [-0.311, -9.214, 8.805], [-3.932, -7.879, 8.805], [-5.05, -3.606, 8.805], [-2.812, -12.152, 8.805], [-5.911, -7.263, 9.953], [-3.664, -15.811, 9.961], [-4.782, -11.536, 9.952], [0.541, -5.557, 9.952], [-0.581, -1.281, 9.96], [1.668, -9.831, 9.956], [0.433, -7.874, 9.958], [-0.677, -3.59, 9.991], [1.552, -12.141, 9.966], [-5.798, -4.952, 9.964], [-3.565, -13.502, 9.993], [-4.675, -9.218, 9.957], [-3.265, -7.692, 10.99], [-4.382, -3.422, 11.005], [-2.148, -11.971, 11.01], [-2.096, -5.124, 11.007], [0.134, -13.674, 11.012], [-0.978, -9.4, 10.991], [-0.858, -7.076, 11.0], [-1.974, -2.8, 11.026], [0.271, -11.34, 10.99], [-4.521, -5.755, 10.991], [-2.27, -14.292, 11.038], [-3.386, -10.016, 11.004], [-6.471, -5.124, 12.162], [-4.23, -13.691, 12.203], [-5.336, -9.395, 12.149], [1.094, -7.689, 12.145], [-0.017, -3.399, 12.197], [2.215, -11.969, 12.162], [-0.129, -5.714, 12.176], [-1.278, -1.457, 12.214], [1.064, -9.959, 12.294], [-5.307, -7.125, 12.289], [-2.97, -15.633, 12.21], [-4.113, -11.372, 12.175], [-3.835, -5.597, 13.081], [-1.533, -14.077, 13.146], [-2.67, -9.797, 13.1], [-1.568, -7.289, 13.098], [-2.712, -3.03, 13.128], [-0.409, -11.49, 13.081], [-1.464, -4.979, 13.296], [0.723, -13.512, 13.309], [-0.269, -9.233, 13.283], [-3.975, -7.854, 13.283], [-4.985, -3.585, 13.285], [-2.774, -12.115, 13.297], [-6.235, -6.103, 14.844], [-8.577, -7.8, 15.085], [-7.026, -11.961, 14.959], [-5.59, -15.199, 14.824], [-11.611, -8.772, 15.351], [-9.71, -12.812, 15.377], [-7.777, -16.816, 15.368], [-4.812, -9.378, 14.962], [-10.878, -17.815, 15.074], [-6.81, -3.028, 14.14], [-8.405, -5.526, 14.151], [-7.154, -9.788, 14.086], [-4.675, -11.559, 14.091], [-11.212, -6.386, 15.311], [-9.467, -10.114, 15.2], [-7.706, -14.264, 15.26], [-11.712, -11.346, 15.259], [-9.934, -15.523, 15.19], [-7.568, -4.238, 16.848], [-10.04, -5.634, 17.186], [-8.058, -9.522, 17.083], [-6.143, -13.353, 17.083], [-12.678, -7.109, 17.132], [-10.608, -10.843, 17.232], [-8.794, -14.76, 17.232], [-5.651, -7.959, 17.09], [-11.329, -16.089, 17.09], [-12.971, -9.719, 17.119], [-7.799, -6.718, 17.082], [-5.898, -10.673, 16.972], [-3.986, -14.593, 17.096], [-10.193, -8.176, 17.097], [-8.274, -12.14, 17.128], [-6.412, -15.844, 17.125], [-11.134, -13.466, 17.128], [-9.199, -17.443, 17.084], [-6.593, -6.148, 19.108], [-9.126, -7.572, 19.108], [-7.162, -11.371, 19.108], [-5.199, -15.169, 19.108], [-11.659, -8.997, 19.108], [-9.696, -12.795, 19.108], [-7.732, -16.594, 19.108], [-4.629, -9.946, 19.108], [-10.265, -18.018, 19.108], [-6.308, -3.536, 19.108], [-8.841, -4.961, 19.108], [-6.878, -8.759, 19.108], [-4.914, -12.558, 19.108], [-11.374, -6.385, 19.108], [-9.411, -10.184, 19.108], [-7.447, -13.982, 19.108], [-11.944, -11.608, 19.108], [-9.98, -15.407, 19.108], [-7.574, -4.249, 21.128], [-10.108, -5.673, 21.128], [-8.144, -9.472, 21.128], [-6.181, -13.27, 21.128], [-12.641, -7.098, 21.128], [-10.677, -10.896, 21.128], [-8.714, -14.695, 21.128], [-5.611, -8.047, 21.128], [-11.247, -16.119, 21.128], [-12.926, -9.709, 21.128], [-7.859, -6.86, 21.128], [-5.896, -10.659, 21.128], [-3.932, -14.457, 21.128], [-10.392, -8.285, 21.128], [-8.429, -12.083, 21.128], [-6.466, -15.882, 21.128], [-10.962, -13.508, 21.128], [-8.999, -17.306, 21.128]]}, "structure_relaxed_by_DFT": {"cell_angstrom": [[-7.6, -4.273, 0.0], [3.357, -12.82, 0.0], [0.0, 0.0, 26.628]], "elements": ["W", "W", "W", "W", "W", "W", "B", "B", "B", "B", "B", "B", "W", "W", "W", "W", "W", "W", "B", "B", "B", "B", "B", "B", "W", "W", "W", "W", "W", "W", "B", "B", "B", "B", "B", "B", "W", "W", "W", "W", "W", "W", "B", "B", "B", "B", "B", "B", "W", "W", "W", "W", "W", "W", "B", "B", "B", "B", "B", "B", "W", "W", "W", "W", "W", "W", "B", "B", "B", "B", "B", "B", "W", "W", "W", "W", "W", "W", "B", "B", "B", "B", "B", "B", "W", "W", "W", "W", "W", "W", "B", "B", "B", "B", "B", "B", "Al", "Al", "Al", "Al", "Al", "Al", "Al", "Al", "Al", "Ni", "Ni", "Ni", "Ni", "Ni", "Ni", "Ni", "Ni", "Ni", "Al", "Al", "Al", "Al", "Al", "Al", "Al", "Al", "Al", "Ni", "Ni", "Ni", "Ni", "Ni", "Ni", "Ni", "Ni", "Ni", "Al", "Al", "Al", "Al", "Al", "Al", "Al", "Al", "Al", "Ni", "Ni", "Ni", "Ni", "Ni", "Ni", "Ni", "Ni", "Ni", "Al", "Al", "Al", "Al", "Al", "Al", "Al", "Al", "Al", "Ni", "Ni", "Ni", "Ni", "Ni", "Ni", "Ni", "Ni", "Ni"], "positions_angstrom": [[-5.935, -7.26, 5.686], [-3.696, -15.806, 5.686], [-4.816, -11.533, 5.686], [0.576, -5.558, 5.686], [-0.543, -1.284, 5.686], [1.695, -9.831, 5.686], [0.489, -7.843, 5.5], [-0.63, -3.57, 5.5], [1.608, -12.117, 5.5], [-5.848, -4.975, 5.501], [-3.61, -13.522, 5.501], [-4.729, -9.248, 5.501], [-3.293, -7.702, 6.635], [-4.412, -3.428, 6.635], [-2.174, -11.975, 6.635], [-2.068, -5.117, 6.636], [0.171, -13.663, 6.636], [-0.948, -9.39, 6.636], [-1.029, -7.15, 6.113], [-2.148, -2.877, 6.113], [0.09, -11.424, 6.113], [-4.326, -5.667, 6.105], [-2.088, -14.214, 6.105], [-3.207, -9.94, 6.105], [-6.496, -5.141, 7.755], [-4.258, -13.688, 7.755], [-5.376, -9.415, 7.755], [1.133, -7.679, 7.755], [0.014, -3.406, 7.755], [2.252, -11.952, 7.755], [-0.125, -5.741, 7.761], [-1.244, -1.468, 7.761], [0.994, -10.014, 7.761], [-5.237, -7.08, 7.761], [-2.999, -15.626, 7.761], [-4.118, -11.353, 7.761], [-3.826, -5.568, 8.805], [-1.588, -14.115, 8.805], [-2.707, -9.842, 8.805], [-1.536, -7.252, 8.805], [-2.655, -2.978, 8.805], [-0.417, -11.525, 8.805], [-1.43, -4.941, 8.805], [0.808, -13.488, 8.805], [-0.311, -9.214, 8.805], [-3.932, -7.879, 8.805], [-5.05, -3.606, 8.805], [-2.812, -12.152, 8.805], [-5.922, -7.265, 9.945], [-3.678, -15.813, 9.961], [-4.793, -11.542, 9.948], [0.554, -5.557, 9.948], [-0.577, -1.287, 9.958], [1.678, -9.836, 9.95], [0.439, -7.873, 9.947], [-0.668, -3.588, 9.982], [1.555, -12.146, 9.958], [-5.81, -4.961, 9.955], [-3.575, -13.514, 9.989], [-4.68, -9.227, 9.949], [-3.266, -7.692, 10.982], [-4.383, -3.439, 10.996], [-2.146, -11.986, 11.009], [-2.097, -5.127, 10.991], [0.128, -13.674, 11.021], [-0.979, -9.408, 10.984], [-0.858, -7.076, 10.979], [-1.974, -2.801, 11.01], [0.263, -11.344, 10.972], [-4.516, -5.763, 10.968], [-2.272, -14.307, 11.033], [-3.38, -10.027, 10.984], [-6.465, -5.12, 12.147], [-4.23, -13.683, 12.197], [-5.325, -9.38, 12.131], [1.087, -7.718, 12.124], [-0.025, -3.426, 12.182], [2.193, -11.995, 12.157], [-0.119, -5.731, 12.177], [-1.271, -1.474, 12.22], [1.057, -9.98, 12.279], [-5.309, -7.12, 12.279], [-2.985, -15.637, 12.204], [-4.12, -11.375, 12.186], [-3.821, -5.6, 13.065], [-1.536, -14.099, 13.156], [-2.663, -9.792, 13.087], [-1.576, -7.305, 13.08], [-2.72, -3.063, 13.104], [-0.43, -11.497, 13.07], [-1.437, -4.987, 13.291], [0.7, -13.516, 13.375], [-0.27, -9.233, 13.29], [-3.972, -7.86, 13.297], [-5.01, -3.617, 13.276], [-2.791, -12.125, 13.304], [-6.231, -6.006, 14.864], [-8.556, -7.802, 15.064], [-7.041, -11.944, 14.947], [-5.578, -15.194, 14.831], [-11.563, -8.731, 15.326], [-9.704, -12.802, 15.368], [-7.766, -16.776, 15.383], [-4.785, -9.378, 14.957], [-10.883, -17.812, 15.063], [-6.845, -3.066, 14.121], [-8.421, -5.51, 14.17], [-7.123, -9.778, 14.083], [-4.702, -11.568, 14.098], [-10.921, -6.342, 15.266], [-9.43, -10.142, 15.163], [-7.7, -14.266, 15.225], [-11.708, -11.317, 15.229], [-9.952, -15.488, 15.162], [-7.539, -4.191, 16.766], [-10.009, -5.575, 17.193], [-8.031, -9.528, 17.039], [-6.103, -13.328, 17.031], [-12.622, -7.042, 17.039], [-10.585, -10.818, 17.195], [-8.783, -14.734, 17.199], [-5.65, -7.91, 17.038], [-11.311, -16.042, 17.054], [-12.946, -9.647, 17.1], [-7.781, -6.664, 17.043], [-5.88, -10.658, 16.932], [-3.949, -14.579, 17.084], [-10.153, -8.176, 17.08], [-8.24, -12.17, 17.112], [-6.388, -15.795, 17.126], [-11.138, -13.387, 17.118], [-9.195, -17.415, 17.053], [-6.57, -6.114, 19.063], [-9.104, -7.539, 19.063], [-7.14, -11.337, 19.063], [-5.177, -15.136, 19.063], [-11.637, -8.963, 19.063], [-9.673, -12.762, 19.063], [-7.71, -16.56, 19.063], [-4.607, -9.913, 19.063], [-10.243, -17.985, 19.063], [-6.285, -3.503, 19.063], [-8.819, -4.927, 19.063], [-6.855, -8.726, 19.063], [-4.892, -12.524, 19.063], [-11.352, -6.352, 19.063], [-9.388, -10.15, 19.063], [-7.425, -13.949, 19.063], [-11.922, -11.575, 19.063], [-9.958, -15.373, 19.063], [-7.552, -4.215, 21.084], [-10.085, -5.64, 21.084], [-8.122, -9.438, 21.084], [-6.158, -13.237, 21.084], [-12.618, -7.064, 21.084], [-10.655, -10.862, 21.084], [-8.692, -14.661, 21.084], [-5.588, -8.014, 21.084], [-11.225, -16.086, 21.084], [-12.903, -9.676, 21.084], [-7.837, -6.827, 21.084], [-5.873, -10.625, 21.084], [-3.91, -14.424, 21.084], [-10.37, -8.251, 21.084], [-8.407, -12.05, 21.084], [-6.443, -15.848, 21.084], [-10.94, -13.474, 21.084], [-8.976, -17.273, 21.084]]}, "notes_on_the_results": {"warnings": ["The first layer's atoms have moved sideways against one another by 0.6 Å in rms, so that layer has turned or rearranged under the rest of the film, and the results are for that structure. In PET-MAD this placing takes 2.78 J/m² to part, against a median of 2.66 for all 16."]}, "run_times": ["search of a film's placings with PET-MAD (168 atoms): 169 s on 16 vCPUs (AMD EPYC).", "r²SCAN+rVV10 relaxation of a slab, 5 runs (72 to 168 atoms): 64 to 1,468 s each on 16 vCPUs (AMD EPYC)."]}